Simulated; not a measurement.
{"formula": "Pd2Al", "space_group": "Pnma", "property": "electric field gradients and quadrupole couplings", "method": {"name": "r²SCAN", "program": "dft", "known_error": "In our tests on 74 crystals, 83 quadrupole couplings of various elements lay typically 10% from the measured ones, and within 25% four times in five, though small ones can be far off."}, "notes": ["The gradients are for atoms at rest. Vzz is the tensor's principal value of largest size. A coupling is the size of eQVzz/h, for the isotope's tabulated quadrupole moment Q (Stone, IAEA, INDC(NDS)-0833, 2021). A site's number counts its element's sites in the structure's order."], "caution": "Some of these results are doubtful; see the notes after them.", "values": {"sites": {"Pd1": {"Vzz_1e21_V_per_m2": null}, "Pd2": {"Vzz_1e21_V_per_m2": null}, "Al": {"Vzz_1e21_V_per_m2": 1.61, "asymmetry": 0.03, "Vzz_axis": "at 71° to its shortest bond (to Pd)", "isotope": "27Al", "quadrupole_coupling_size_MHz": 5.72, "highest_NQR_line_MHz": 1.72}}}, "structure": {"cell": {"a": 5.422, "b": 4.067, "c": 7.801}, "sites": [["Pd", "4c", 0.0425, 0.25, 0.2114], ["Pd", "4c", 0.1647, 0.25, 0.5667], ["Al", "4c", 0.1949, 0.25, 0.895]], "relaxed_in": "r²SCAN", "starting_structure": "a calculated one from the Materials Project"}, "ground_state": {"method": "r²SCAN", "program": "dft", "energy_above_hull_meV_per_atom": 0, "magnetic_order": "none"}, "notes_on_the_results": {"notes": ["In 10²¹ V/m², Vzz comes out as −5.57 (asymmetry 0.57) at Pd1 and +3.38 (asymmetry 0.18) at Pd2. That isn't given as a value, since it's what is left of large parts that cancel, on which our codes have disagreed.", "By Löwdin's projections, Al's p orbital along the axis of Vzz holds 0.66 electrons, and the two across it 0.74 each on average. These counts move charge from anions to cations, so they compare only between sites with like neighbours, and to about 0.03 electron. So small an imbalance says little about the gradient.", "The remaining notes are on the crystal's structure and ground state.", "Learned potentials relaxed some other structures of this formula and put them higher, and DFT didn't calculate them, so one may still be lower."]}, "run_times": {"this_property": ["r²SCAN single point with electric field gradients (12 atoms, 1,056 k-points): 13 s on 16 vCPUs (AMD EPYC).", "r²SCAN single point with electric field gradients (12 atoms, 504 k-points): 13 s on 4 vCPUs (AMD EPYC).", "r²SCAN single point (12 atoms, 504 k-points): 20 s on 4 vCPUs (AMD EPYC).", "Together these used 5.7 vCPU-minutes."]}}